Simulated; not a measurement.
{"material": "amorphous Ge₀.₈Al₀.₂O₁.₉ on 4H-SiC", "family": "amorphous insulators on GaN and silicon carbide", "design": {"channel": "4H-SiC", "host": "Ge", "guest": "Al", "share": 0.2, "nitrogen": 0}, "what": "one periodic stack of amorphous Ge₀.₈Al₀.₂O₁.₉ and 4H-SiC(0001), with two interfaces", "formula": "Al8C120Ge32H24O88Si120", "method": "Quenched from the melt with the learned potential PET-MAD, and partly relaxed in r²SCAN with the channel's inner planes held. The barriers use this stack's line-up, HSE06 edges for the channel, and dielectric-dependent PBE0 edges for the vibrating glass. The channel is two mirrored halves, whose backs are capped with hydrogen and face each other across a gap.", "check_against_measurements": {"summary": "Barriers for holes were compared with 18 photoemission values from three groups, mostly of simple oxides on GaN. A change of insulator within one group's values was 0.63 eV off, against 1.03 eV for predicting no change, but among the metal oxides alone it was hardly better than predicting no change. Barriers for electrons failed the same check (1.6 eV off, no better than no change), and oxynitrides, the interface's own dipole and the other properties are unchecked.", "properties": {"barrier for holes": {"bar": "missed, with an error in a change of 0.63 eV, where 0.5 was allowed and predicting no change gives 1.03", "least_change_taken_as_resolved": "0.65 eV"}}, "failed": {"barrier for electrons": "an error in a change of 1.63 eV, against a bar of 0.50 and 1.60 for predicting no change"}}, "known_limit": "Against 12 measured cases on GaN and SiC, ten of this method's conduction edges were within about 0.8 eV, as often high as low. MgO's was about 3 eV too low, and that of an oxide of Al and Ti 1.5 eV too high. So a change in the barrier for electrons between insulators was no better than predicting none.", "caveats": ["By our own rule, a cell is partly crystallised if its cations' strongest Bragg peak is over half a perfect crystal's. Glassy ones have 0.15 to 0.4 of it, and some lie between.", "The hybrid's gaps of these glasses can miss those of real films by about 2 eV either way. Silica's is 9.9 eV against a measured 8.9 (Afanas'ev and Stesmans, 2000), and MgO's barriers on GaN are 2.3 eV for holes and 0.1 for electrons, against a measured 1.2 and 2.8 (Supardan and colleagues, 2019)."], "quench_ps": 13.8, "partly_crystallised": false, "strongest_bragg_peak_of_the_cations": 0.26, "barriers_ev": {"electrons": 0.016, "holes": 3.4}, "r2scan_gap_at_one_k_point_ev": 2.226, "largest_force_left_ev_angstrom": 0.12, "structure_from_learned_potential": {"lattice_angstrom": [[9.228, 5.328, 0.0], [-9.228, 5.328, 0.0], [0.0, 0.0, 47.722]], "sites_fractional": [["Si", 0.0013, 0.503, 0.5739], ["Si", 0.1695, 0.8359, 0.5735], ["Si", 0.004, 0.0054, 0.5737], ["Si", 0.1701, 0.3369, 0.5731], ["Si", 0.3328, 0.6715, 0.5722], ["Si", 0.3342, 0.1652, 0.575], ["Si", 0.4976, 0.4997, 0.574], ["Si", 0.6614, 0.829, 0.5752], ["Si", 0.5091, 0.0046, 0.5752], ["Si", 0.6692, 0.3335, 0.5756], ["Si", 0.8359, 0.6748, 0.5744], ["Si", 0.8372, 0.1661, 0.5749], ["C", 0.1657, 0.6684, 0.5597], ["C", 0.338, 0.0017, 0.5616], ["C", 0.1703, 0.1702, 0.5607], ["C", 0.334, 0.5031, 0.5604], ["C", 0.5014, 0.8355, 0.5607], ["C", 0.5006, 0.3337, 0.5621], ["C", 0.6652, 0.6657, 0.5612], ["C", 0.8319, 0.9974, 0.5619], ["C", 0.6734, 0.1702, 0.5609], ["C", 0.8342, 0.5043, 0.5622], ["C", 0.0038, 0.8387, 0.5609], ["C", 0.0013, 0.3344, 0.5615], ["Si", 0.1663, 0.667, 0.5209], ["Si", 0.3344, 0.0004, 0.5219], ["Si", 0.1675, 0.1671, 0.5214], ["Si", 0.3334, 0.5004, 0.5211], ["Si", 0.5006, 0.8342, 0.5215], ["Si", 0.5001, 0.3332, 0.5221], ["Si", 0.6662, 0.6663, 0.5216], ["Si", 0.8324, 0.9992, 0.5219], ["Si", 0.668, 0.1672, 0.5218], ["Si", 0.8331, 0.5006, 0.5221], ["Si", 0.0007, 0.8343, 0.5215], ["Si", 0.9997, 0.3333, 0.5216], ["C", 0.1667, 0.5, 0.5084], ["C", 0.3333, 0.8333, 0.5084], ["C", 0.1667, 1.0, 0.5084], ["C", 0.3333, 0.3333, 0.5084], ["C", 0.5, 0.6667, 0.5084], ["C", 0.5, 0.1667, 0.5084], ["C", 0.6667, 0.5, 0.5084], ["C", 0.8333, 0.8333, 0.5084], ["C", 0.6667, 1.0, 0.5084], ["C", 0.8333, 0.3333, 0.5084], ["C", 0.0, 0.6667, 0.5084], ["C", 0.0, 0.1667, 0.5084], ["Si", 0.1667, 0.5, 0.4687], ["Si", 0.3333, 0.8333, 0.4687], ["Si", 0.1667, 1.0, 0.4687], ["Si", 0.3333, 0.3333, 0.4687], ["Si", 0.5, 0.6667, 0.4687], ["Si", 0.5, 0.1667, 0.4687], ["Si", 0.6667, 0.5, 0.4687], ["Si", 0.8333, 0.8333, 0.4687], ["Si", 0.6667, 1.0, 0.4687], ["Si", 0.8333, 0.3333, 0.4687], ["Si", 0.0, 0.6667, 0.4687], ["Si", 0.0, 0.1667, 0.4687], ["C", 0.1667, 0.6667, 0.4555], ["C", 0.3333, 0.0, 0.4555], ["C", 0.1667, 0.1667, 0.4555], ["C", 0.3333, 0.5, 0.4555], ["C", 0.5, 0.8333, 0.4555], ["C", 0.5, 0.3333, 0.4555], ["C", 0.6667, 0.6667, 0.4555], ["C", 0.8333, 0.0, 0.4555], ["C", 0.6667, 0.1667, 0.4555], ["C", 0.8333, 0.5, 0.4555], ["C", 0.0, 0.8333, 0.4555], ["C", 0.0, 0.3333, 0.4555], ["Si", 0.1667, 0.6667, 0.416], ["Si", 0.3333, 0.0, 0.416], ["Si", 0.1667, 0.1667, 0.416], ["Si", 0.3333, 0.5, 0.416], ["Si", 0.5, 0.8333, 0.416], ["Si", 0.5, 0.3333, 0.416], ["Si", 0.6667, 0.6667, 0.416], ["Si", 0.8333, 0.0, 0.416], ["Si", 0.6667, 0.1667, 0.416], ["Si", 0.8333, 0.5, 0.416], ["Si", 0.0, 0.8333, 0.416], ["Si", 0.0, 0.3333, 0.416], ["C", 1.0, 0.5, 0.4029], ["C", 0.1667, 0.8333, 0.4029], ["C", 0.0, 0.0, 0.4029], ["C", 0.1667, 0.3333, 0.4029], ["C", 0.3333, 0.6667, 0.4029], ["C", 0.3333, 0.1667, 0.4029], ["C", 0.5, 0.5, 0.4029], ["C", 0.6667, 0.8333, 0.4029], ["C", 0.5, 1.0, 0.4029], ["C", 0.6667, 0.3333, 0.4029], ["C", 0.8333, 0.6667, 0.4029], ["C", 0.8333, 0.1667, 0.4029], ["Si", 1.0, 0.5, 0.3632], ["Si", 0.1667, 0.8333, 0.3632], ["Si", 0.0, 0.0, 0.3632], ["Si", 0.1667, 0.3333, 0.3632], ["Si", 0.3333, 0.6667, 0.3632], ["Si", 0.3333, 0.1667, 0.3632], ["Si", 0.5, 0.5, 0.3632], ["Si", 0.6667, 0.8333, 0.3632], ["Si", 0.5, 1.0, 0.3632], ["Si", 0.6667, 0.3333, 0.3632], ["Si", 0.8333, 0.6667, 0.3632], ["Si", 0.8333, 0.1667, 0.3632], ["C", 0.1667, 0.6667, 0.35], ["C", 0.3333, 0.0, 0.35], ["C", 0.1667, 0.1667, 0.35], ["C", 0.3333, 0.5, 0.35], ["C", 0.5, 0.8333, 0.35], ["C", 0.5, 0.3333, 0.35], ["C", 0.6667, 0.6667, 0.35], ["C", 0.8333, 0.0, 0.35], ["C", 0.6667, 0.1667, 0.35], ["C", 0.8333, 0.5, 0.35], ["C", 0.0, 0.8333, 0.35], ["C", 0.0, 0.3333, 0.35], ["H", 0.1667, 0.6667, 0.3276], ["H", 0.3333, 0.0, 0.3276], ["H", 0.1667, 0.1667, 0.3276], ["H", 0.3333, 0.5, 0.3276], ["H", 0.5, 0.8333, 0.3276], ["H", 0.5, 0.3333, 0.3276], ["H", 0.6667, 0.6667, 0.3276], ["H", 0.8333, 0.0, 0.3276], ["H", 0.6667, 0.1667, 0.3276], ["H", 0.8333, 0.5, 0.3276], ["H", 0.0, 0.8333, 0.3276], ["H", 0.0, 0.3333, 0.3276], ["Si", 0.003, 0.5042, 0.0002], ["Si", 0.1718, 0.8364, 0.0004], ["Si", 0.0043, 0.009, 0.0002], ["Si", 0.1713, 0.3373, 0.0002], ["Si", 0.3351, 0.6697, 0.0008], ["Si", 0.3379, 0.1734, 0.0006], ["Si", 0.5038, 0.5044, 0.0002], ["Si", 0.6676, 0.8386, 0.9992], ["Si", 0.5063, 0.0088, 0.9989], ["Si", 0.6656, 0.3345, 0.0007], ["Si", 0.8362, 0.6746, 0.9986], ["Si", 0.8344, 0.1723, 0.9999], ["C", 0.168, 0.669, 0.0143], ["C", 0.3371, 0.0046, 0.0125], ["C", 0.1701, 0.1712, 0.0138], ["C", 0.3361, 0.5037, 0.0132], ["C", 0.5012, 0.8387, 0.0126], ["C", 0.5031, 0.3378, 0.0144], ["C", 0.6703, 0.6727, 0.0127], ["C", 0.8354, 0.0051, 0.0128], ["C", 0.6697, 0.1715, 0.0139], ["C", 0.8344, 0.5046, 0.0117], ["C", 0.0036, 0.8391, 0.0121], ["C", 0.0029, 0.3371, 0.0127], ["Si", 0.1669, 0.6669, 0.0531], ["Si", 0.3343, 0.0007, 0.0524], ["Si", 0.1672, 0.1674, 0.053], ["Si", 0.3337, 0.5004, 0.0527], ["Si", 0.5002, 0.8345, 0.0524], ["Si", 0.5006, 0.334, 0.0531], ["Si", 0.6675, 0.6678, 0.0523], ["Si", 0.8335, 0.0008, 0.0524], ["Si", 0.6669, 0.1672, 0.0529], ["Si", 0.8333, 0.5009, 0.0522], ["Si", 0.0003, 0.8342, 0.0523], ["Si", 0.0005, 0.3339, 0.0525], ["C", 0.1667, 0.5, 0.0658], ["C", 0.3333, 0.8333, 0.0658], ["C", 0.1667, 1.0, 0.0658], ["C", 0.3333, 0.3333, 0.0658], ["C", 0.5, 0.6667, 0.0658], ["C", 0.5, 0.1667, 0.0658], ["C", 0.6667, 0.5, 0.0658], ["C", 0.8333, 0.8333, 0.0658], ["C", 0.6667, 1.0, 0.0658], ["C", 0.8333, 0.3333, 0.0658], ["C", 0.0, 0.6667, 0.0658], ["C", 0.0, 0.1667, 0.0658], ["Si", 0.1667, 0.5, 0.1055], ["Si", 0.3333, 0.8333, 0.1055], ["Si", 0.1667, 1.0, 0.1055], ["Si", 0.3333, 0.3333, 0.1055], ["Si", 0.5, 0.6667, 0.1055], ["Si", 0.5, 0.1667, 0.1055], ["Si", 0.6667, 0.5, 0.1055], ["Si", 0.8333, 0.8333, 0.1055], ["Si", 0.6667, 1.0, 0.1055], ["Si", 0.8333, 0.3333, 0.1055], ["Si", 0.0, 0.6667, 0.1055], ["Si", 0.0, 0.1667, 0.1055], ["C", 0.1667, 0.6667, 0.1187], ["C", 0.3333, 0.0, 0.1187], ["C", 0.1667, 0.1667, 0.1187], ["C", 0.3333, 0.5, 0.1187], ["C", 0.5, 0.8333, 0.1187], ["C", 0.5, 0.3333, 0.1187], ["C", 0.6667, 0.6667, 0.1187], ["C", 0.8333, 0.0, 0.1187], ["C", 0.6667, 0.1667, 0.1187], ["C", 0.8333, 0.5, 0.1187], ["C", 0.0, 0.8333, 0.1187], ["C", 0.0, 0.3333, 0.1187], ["Si", 0.1667, 0.6667, 0.1583], ["Si", 0.3333, 0.0, 0.1583], ["Si", 0.1667, 0.1667, 0.1583], ["Si", 0.3333, 0.5, 0.1583], ["Si", 0.5, 0.8333, 0.1583], ["Si", 0.5, 0.3333, 0.1583], ["Si", 0.6667, 0.6667, 0.1583], ["Si", 0.8333, 0.0, 0.1583], ["Si", 0.6667, 0.1667, 0.1583], ["Si", 0.8333, 0.5, 0.1583], ["Si", 0.0, 0.8333, 0.1583], ["Si", 0.0, 0.3333, 0.1583], ["C", 1.0, 0.5, 0.1714], ["C", 0.1667, 0.8333, 0.1714], ["C", 0.0, 0.0, 0.1714], ["C", 0.1667, 0.3333, 0.1714], ["C", 0.3333, 0.6667, 0.1714], ["C", 0.3333, 0.1667, 0.1714], ["C", 0.5, 0.5, 0.1714], ["C", 0.6667, 0.8333, 0.1714], ["C", 0.5, 1.0, 0.1714], ["C", 0.6667, 0.3333, 0.1714], ["C", 0.8333, 0.6667, 0.1714], ["C", 0.8333, 0.1667, 0.1714], ["Si", 1.0, 0.5, 0.211], ["Si", 0.1667, 0.8333, 0.211], ["Si", 0.0, 0.0, 0.211], ["Si", 0.1667, 0.3333, 0.211], ["Si", 0.3333, 0.6667, 0.211], ["Si", 0.3333, 0.1667, 0.211], ["Si", 0.5, 0.5, 0.211], ["Si", 0.6667, 0.8333, 0.211], ["Si", 0.5, 1.0, 0.211], ["Si", 0.6667, 0.3333, 0.211], ["Si", 0.8333, 0.6667, 0.211], ["Si", 0.8333, 0.1667, 0.211], ["C", 0.1667, 0.6667, 0.2243], ["C", 0.3333, 0.0, 0.2243], ["C", 0.1667, 0.1667, 0.2243], ["C", 0.3333, 0.5, 0.2243], ["C", 0.5, 0.8333, 0.2243], ["C", 0.5, 0.3333, 0.2243], ["C", 0.6667, 0.6667, 0.2243], ["C", 0.8333, 0.0, 0.2243], ["C", 0.6667, 0.1667, 0.2243], ["C", 0.8333, 0.5, 0.2243], ["C", 0.0, 0.8333, 0.2243], ["C", 0.0, 0.3333, 0.2243], ["H", 0.1667, 0.6667, 0.2467], ["H", 0.3333, 0.0, 0.2467], ["H", 0.1667, 0.1667, 0.2467], ["H", 0.3333, 0.5, 0.2467], ["H", 0.5, 0.8333, 0.2467], ["H", 0.5, 0.3333, 0.2467], ["H", 0.6667, 0.6667, 0.2467], ["H", 0.8333, 0.0, 0.2467], ["H", 0.6667, 0.1667, 0.2467], ["H", 0.8333, 0.5, 0.2467], ["H", 0.0, 0.8333, 0.2467], ["H", 0.0, 0.3333, 0.2467], ["O", 0.2673, 0.4175, 0.8838], ["O", 0.4907, 0.1276, 0.6542], ["O", 0.768, 0.2315, 0.6571], ["O", 0.3236, 0.6773, 0.6066], ["Ge", 0.3483, 0.1465, 0.6453], ["O", 0.4643, 0.7692, 0.9151], ["O", 0.6911, 0.8981, 0.8072], ["O", 0.133, 0.5046, 0.7059], ["Al", 0.5974, 0.0175, 0.7206], ["O", 0.669, 0.3198, 0.6089], ["O", 0.4526, 0.3499, 0.8614], ["O", 0.2382, 0.4664, 0.7591], ["O", 0.6663, 0.8442, 0.9658], ["O", 0.2664, 0.3044, 0.7092], ["Ge", 0.2085, 0.0083, 0.9039], ["Ge", 0.3881, 0.4673, 0.8555], ["Ge", 0.2484, 0.8627, 0.7283], ["Ge", 0.9521, 0.109, 0.6319], ["Ge", 0.1194, 0.1785, 0.9446], ["Ge", 0.6418, 0.0193, 0.7908], ["Ge", 0.8327, 0.3873, 0.7805], ["O", 0.0133, 0.2266, 0.8579], ["Ge", 0.1684, 0.6716, 0.6223], ["O", 0.0791, 0.2308, 0.6571], ["Ge", 0.8427, 0.787, 0.6393], ["O", 0.9177, 0.7111, 0.6616], ["O", 0.3221, 0.6632, 0.9663], ["O", 0.2701, 0.7246, 0.7478], ["O", 0.3795, 0.0218, 0.911], ["O", 0.17, 0.6287, 0.8102], ["O", 0.1965, 0.0462, 0.6669], ["O", 0.1459, 0.8553, 0.8776], ["O", 0.5277, 0.0322, 0.9648], ["Ge", 0.1521, 0.1657, 0.685], ["O", 0.1713, 0.6682, 0.9157], ["Ge", 0.7568, 0.5864, 0.6808], ["O", 0.1761, 0.9531, 0.7473], ["O", 0.277, 0.4035, 0.8245], ["O", 0.2489, 0.1842, 0.9194], ["Ge", 0.7258, 0.4321, 0.9036], ["O", 0.7424, 0.4642, 0.8673], ["O", 0.0145, 0.0353, 0.706], ["Al", 0.5335, 0.6629, 0.6319], ["O", 0.644, 0.6095, 0.7972], ["O", 0.3467, 0.1925, 0.9668], ["Ge", 0.6854, 0.1718, 0.945], ["O", 0.8604, 0.4793, 0.8132], ["O", 0.1122, 0.164, 0.7591], ["O", 0.4198, 0.3543, 0.7628], ["O", 0.9805, 0.4737, 0.7594], ["O", 0.0133, 0.0205, 0.608], ["O", 0.4116, 0.6664, 0.7929], ["O", 0.4453, 0.8919, 0.8657], ["Ge", 0.579, 0.437, 0.7821], ["Ge", 0.173, 0.666, 0.952], ["O", 0.8426, 0.6838, 0.964], ["Ge", 0.5716, 0.7096, 0.8118], ["O", 0.3592, 0.3128, 0.6554], ["O", 0.6504, 0.028, 0.9187], ["O", 0.5167, 0.6472, 0.8468], ["Al", 0.4977, 0.3445, 0.9504], ["Ge", 0.4681, 0.9225, 0.902], ["O", 0.017, 0.1937, 0.9166], ["O", 0.6288, 0.3997, 0.6792], ["O", 0.5654, 0.9433, 0.7577], ["O", 0.5688, 0.4097, 0.9174], ["Al", 0.2193, 0.5023, 0.7988], ["O", 0.1736, 0.3312, 0.9657], ["O", 0.0184, 0.5164, 0.6082], ["O", 0.6452, 0.3169, 0.9657], ["Ge", 0.0376, 0.9975, 0.7409], ["O", 0.6424, 0.8064, 0.6091], ["Ge", 0.0576, 0.6772, 0.8907], ["O", 0.0481, 0.3302, 0.8007], ["Ge", 0.1233, 0.9628, 0.8408], ["Al", 0.6371, 0.8497, 0.9307], ["O", 0.3079, 0.0438, 0.836], ["Ge", 0.7277, 0.306, 0.6855], ["Ge", 0.1226, 0.2349, 0.8863], ["O", 0.8532, 0.9484, 0.6511], ["O", 0.6818, 0.9243, 0.7077], ["Ge", 0.262, 0.3204, 0.746], ["O", 0.1408, 0.0752, 0.8744], ["O", 0.5367, 0.0172, 0.6083], ["O", 0.0999, 0.7531, 0.7074], ["O", 0.5574, 0.323, 0.8107], ["O", 0.483, 0.9798, 0.808], ["O", 0.3224, 0.1569, 0.6089], ["O", 0.8506, 0.1628, 0.61], ["Ge", 0.5977, 0.3422, 0.8461], ["O", 0.7075, 0.4212, 0.7626], ["O", 0.6952, 0.2042, 0.7154], ["Ge", 0.0238, 0.6198, 0.8269], ["O", 0.4756, 0.5024, 0.6087], ["O", 0.5936, 0.1813, 0.8553], ["O", 0.7664, 0.3062, 0.9176], ["O", 0.886, 0.6207, 0.91], ["O", 0.0175, 0.7855, 0.8274], ["O", 0.8805, 0.4953, 0.6896], ["Ge", 0.0715, 0.603, 0.6878], ["Ge", 0.0843, 0.2341, 0.8245], ["O", 0.7635, 0.8094, 0.9156], ["O", 0.0153, 0.5174, 0.9656], ["O", 0.6663, 0.6623, 0.6539], ["O", 0.8424, 0.7004, 0.6079], ["O", 0.0336, 0.5693, 0.8624], ["O", 0.0626, 0.8933, 0.9258], ["O", 0.8293, 0.1845, 0.9656], ["O", 0.8577, 0.8835, 0.7508], ["O", 0.3688, 0.5703, 0.6503], ["O", 0.5465, 0.6863, 0.7426], ["Al", 0.4418, 0.7462, 0.7585], ["O", 0.7542, 0.6768, 0.7105], ["Ge", 0.4545, 0.0193, 0.8416], ["Ge", 0.3052, 0.4065, 0.6338], ["Ge", 0.711, 0.7996, 0.7258], ["O", 0.1744, 0.6714, 0.6576], ["O", 0.0734, 0.0666, 0.8189], ["O", 0.1801, 0.8223, 0.9662], ["Ge", 0.8812, 0.769, 0.9316], ["Al", 0.6348, 0.1706, 0.6305], ["O", 0.1684, 0.8242, 0.6081], ["Al", 0.1358, 0.5332, 0.7413], ["O", 0.1697, 0.3359, 0.6079], ["O", 0.7659, 0.1995, 0.7864], ["O", 0.5074, 0.4946, 0.9667], ["O", 0.01, 0.0261, 0.9657], ["O", 0.4148, 0.9613, 0.7133]]}, "structure_after_r2scan": {"lattice_angstrom": [[9.228, 5.328, 0.0], [-9.228, 5.328, 0.0], [0.0, 0.0, 47.722]], "sites_fractional": [["Si", 0.9989, 0.4991, 0.5738], ["Si", 0.1678, 0.8326, 0.5739], ["Si", 0.002, 0.0022, 0.5736], ["Si", 0.1682, 0.3339, 0.5735], ["Si", 0.3314, 0.6683, 0.5723], ["Si", 0.332, 0.1622, 0.5744], ["Si", 0.4968, 0.4968, 0.5734], ["Si", 0.6601, 0.8261, 0.575], ["Si", 0.5057, 0.0003, 0.5747], ["Si", 0.6666, 0.3295, 0.5757], ["Si", 0.8345, 0.6705, 0.5741], ["Si", 0.8347, 0.162, 0.5748], ["C", 0.1642, 0.6654, 0.5599], ["C", 0.3355, 0.9985, 0.5616], ["C", 0.1682, 0.1676, 0.5607], ["C", 0.3327, 0.5005, 0.5606], ["C", 0.4996, 0.8323, 0.5607], ["C", 0.4991, 0.3309, 0.562], ["C", 0.6647, 0.6633, 0.5612], ["C", 0.8304, 0.9945, 0.5618], ["C", 0.6711, 0.1668, 0.561], ["C", 0.8319, 0.5002, 0.5622], ["C", 0.0024, 0.8356, 0.5612], ["C", 0.9995, 0.3312, 0.5617], ["Si", 0.1661, 0.6667, 0.521], ["Si", 0.3338, 0.9996, 0.5218], ["Si", 0.1671, 0.1669, 0.5214], ["Si", 0.3331, 0.4999, 0.5211], ["Si", 0.5002, 0.8335, 0.5214], ["Si", 0.5, 0.3327, 0.5219], ["Si", 0.6661, 0.6659, 0.5216], ["Si", 0.832, 0.9986, 0.5218], ["Si", 0.6679, 0.1667, 0.5218], ["Si", 0.8327, 0.4998, 0.522], ["Si", 0.0007, 0.8339, 0.5215], ["Si", 0.9995, 0.3326, 0.5217], ["C", 0.1667, 0.5, 0.5084], ["C", 0.3333, 0.8333, 0.5084], ["C", 0.1667, 1.0, 0.5084], ["C", 0.3333, 0.3333, 0.5084], ["C", 0.5, 0.6667, 0.5084], ["C", 0.5, 0.1667, 0.5084], ["C", 0.6667, 0.5, 0.5084], ["C", 0.8333, 0.8333, 0.5084], ["C", 0.6667, 1.0, 0.5084], ["C", 0.8333, 0.3333, 0.5084], ["C", 0.0, 0.6667, 0.5084], ["C", 0.0, 0.1667, 0.5084], ["Si", 0.1667, 0.5, 0.4687], ["Si", 0.3333, 0.8333, 0.4687], ["Si", 0.1667, 1.0, 0.4687], ["Si", 0.3333, 0.3333, 0.4687], ["Si", 0.5, 0.6667, 0.4687], ["Si", 0.5, 0.1667, 0.4687], ["Si", 0.6667, 0.5, 0.4687], ["Si", 0.8333, 0.8333, 0.4687], ["Si", 0.6667, 1.0, 0.4687], ["Si", 0.8333, 0.3333, 0.4687], ["Si", 0.0, 0.6667, 0.4687], ["Si", 0.0, 0.1667, 0.4687], ["C", 0.1667, 0.6667, 0.4555], ["C", 0.3333, 0.0, 0.4555], ["C", 0.1667, 0.1667, 0.4555], ["C", 0.3333, 0.5, 0.4555], ["C", 0.5, 0.8333, 0.4555], ["C", 0.5, 0.3333, 0.4555], ["C", 0.6667, 0.6667, 0.4555], ["C", 0.8333, 0.0, 0.4555], ["C", 0.6667, 0.1667, 0.4555], ["C", 0.8333, 0.5, 0.4555], ["C", 0.0, 0.8333, 0.4555], ["C", 0.0, 0.3333, 0.4555], ["Si", 0.1667, 0.6667, 0.416], ["Si", 0.3333, 0.0, 0.416], ["Si", 0.1667, 0.1667, 0.416], ["Si", 0.3333, 0.5, 0.416], ["Si", 0.5, 0.8333, 0.416], ["Si", 0.5, 0.3333, 0.416], ["Si", 0.6667, 0.6667, 0.416], ["Si", 0.8333, 0.0, 0.416], ["Si", 0.6667, 0.1667, 0.416], ["Si", 0.8333, 0.5, 0.416], ["Si", 0.0, 0.8333, 0.416], ["Si", 0.0, 0.3333, 0.416], ["C", 1.0, 0.5, 0.4029], ["C", 0.1667, 0.8333, 0.4029], ["C", 0.0, 0.0, 0.4029], ["C", 0.1667, 0.3333, 0.4029], ["C", 0.3333, 0.6667, 0.4029], ["C", 0.3333, 0.1667, 0.4029], ["C", 0.5, 0.5, 0.4029], ["C", 0.6667, 0.8333, 0.4029], ["C", 0.5, 1.0, 0.4029], ["C", 0.6667, 0.3333, 0.4029], ["C", 0.8333, 0.6667, 0.4029], ["C", 0.8333, 0.1667, 0.4029], ["Si", 1.0, 0.5, 0.3632], ["Si", 0.1667, 0.8333, 0.3632], ["Si", 0.0, 0.0, 0.3632], ["Si", 0.1667, 0.3333, 0.3632], ["Si", 0.3333, 0.6667, 0.3632], ["Si", 0.3333, 0.1667, 0.3632], ["Si", 0.5, 0.5, 0.3632], ["Si", 0.6667, 0.8333, 0.3632], ["Si", 0.5, 1.0, 0.3632], ["Si", 0.6667, 0.3333, 0.3632], ["Si", 0.8333, 0.6667, 0.3632], ["Si", 0.8333, 0.1667, 0.3632], ["C", 0.1667, 0.6667, 0.35], ["C", 0.3333, 0.0, 0.35], ["C", 0.1667, 0.1667, 0.35], ["C", 0.3333, 0.5, 0.35], ["C", 0.5, 0.8333, 0.35], ["C", 0.5, 0.3333, 0.35], ["C", 0.6667, 0.6667, 0.35], ["C", 0.8333, 0.0, 0.35], ["C", 0.6667, 0.1667, 0.35], ["C", 0.8333, 0.5, 0.35], ["C", 0.0, 0.8333, 0.35], ["C", 0.0, 0.3333, 0.35], ["H", 0.1667, 0.6667, 0.3276], ["H", 0.3333, 0.0, 0.3276], ["H", 0.1667, 0.1667, 0.3276], ["H", 0.3333, 0.5, 0.3276], ["H", 0.5, 0.8333, 0.3276], ["H", 0.5, 0.3333, 0.3276], ["H", 0.6667, 0.6667, 0.3276], ["H", 0.8333, 0.0, 0.3276], ["H", 0.6667, 0.1667, 0.3276], ["H", 0.8333, 0.5, 0.3276], ["H", 0.0, 0.8333, 0.3276], ["H", 0.0, 0.3333, 0.3276], ["Si", 0.9994, 0.5002, 0.0005], ["Si", 0.1687, 0.833, 0.0004], ["Si", 0.0002, 0.0036, 0.0004], ["Si", 0.1671, 0.3326, 0.9998], ["Si", 0.3318, 0.6659, 0.0008], ["Si", 0.3344, 0.1696, 0.0006], ["Si", 0.5016, 0.5018, 0.0003], ["Si", 0.6645, 0.8346, 0.9995], ["Si", 0.5019, 0.0044, 0.9994], ["Si", 0.6636, 0.331, 0.0008], ["Si", 0.8323, 0.6692, 0.9993], ["Si", 0.8308, 0.1679, 0.9999], ["C", 0.1654, 0.666, 0.0142], ["C", 0.3337, 0.0013, 0.0126], ["C", 0.1667, 0.1674, 0.0136], ["C", 0.3332, 0.4999, 0.0129], ["C", 0.4983, 0.8349, 0.0127], ["C", 0.5009, 0.3348, 0.0142], ["C", 0.6676, 0.6695, 0.013], ["C", 0.8324, 0.0015, 0.0127], ["C", 0.6669, 0.1678, 0.0139], ["C", 0.8318, 0.5008, 0.0121], ["C", 0.0006, 0.835, 0.0121], ["C", 0.9998, 0.3333, 0.0125], ["Si", 0.1665, 0.6664, 0.0531], ["Si", 0.3336, 0.0001, 0.0525], ["Si", 0.1667, 0.1668, 0.0529], ["Si", 0.3331, 0.4996, 0.0526], ["Si", 0.4996, 0.8337, 0.0524], ["Si", 0.5002, 0.3335, 0.0531], ["Si", 0.6669, 0.6672, 0.0525], ["Si", 0.833, 0.0003, 0.0525], ["Si", 0.6665, 0.1666, 0.053], ["Si", 0.8327, 0.5001, 0.0524], ["Si", 0.9999, 0.8336, 0.0524], ["Si", 1.0, 0.3331, 0.0525], ["C", 0.1667, 0.5, 0.0658], ["C", 0.3333, 0.8333, 0.0658], ["C", 0.1667, 1.0, 0.0658], ["C", 0.3333, 0.3333, 0.0658], ["C", 0.5, 0.6667, 0.0658], ["C", 0.5, 0.1667, 0.0658], ["C", 0.6667, 0.5, 0.0658], ["C", 0.8333, 0.8333, 0.0658], ["C", 0.6667, 1.0, 0.0658], ["C", 0.8333, 0.3333, 0.0658], ["C", 0.0, 0.6667, 0.0658], ["C", 0.0, 0.1667, 0.0658], ["Si", 0.1667, 0.5, 0.1055], ["Si", 0.3333, 0.8333, 0.1055], ["Si", 0.1667, 1.0, 0.1055], ["Si", 0.3333, 0.3333, 0.1055], ["Si", 0.5, 0.6667, 0.1055], ["Si", 0.5, 0.1667, 0.1055], ["Si", 0.6667, 0.5, 0.1055], ["Si", 0.8333, 0.8333, 0.1055], ["Si", 0.6667, 1.0, 0.1055], ["Si", 0.8333, 0.3333, 0.1055], ["Si", 0.0, 0.6667, 0.1055], ["Si", 0.0, 0.1667, 0.1055], ["C", 0.1667, 0.6667, 0.1187], ["C", 0.3333, 0.0, 0.1187], ["C", 0.1667, 0.1667, 0.1187], ["C", 0.3333, 0.5, 0.1187], ["C", 0.5, 0.8333, 0.1187], ["C", 0.5, 0.3333, 0.1187], ["C", 0.6667, 0.6667, 0.1187], ["C", 0.8333, 0.0, 0.1187], ["C", 0.6667, 0.1667, 0.1187], ["C", 0.8333, 0.5, 0.1187], ["C", 0.0, 0.8333, 0.1187], ["C", 0.0, 0.3333, 0.1187], ["Si", 0.1667, 0.6667, 0.1583], ["Si", 0.3333, 0.0, 0.1583], ["Si", 0.1667, 0.1667, 0.1583], ["Si", 0.3333, 0.5, 0.1583], ["Si", 0.5, 0.8333, 0.1583], ["Si", 0.5, 0.3333, 0.1583], ["Si", 0.6667, 0.6667, 0.1583], ["Si", 0.8333, 0.0, 0.1583], ["Si", 0.6667, 0.1667, 0.1583], ["Si", 0.8333, 0.5, 0.1583], ["Si", 0.0, 0.8333, 0.1583], ["Si", 0.0, 0.3333, 0.1583], ["C", 1.0, 0.5, 0.1714], ["C", 0.1667, 0.8333, 0.1714], ["C", 0.0, 0.0, 0.1714], ["C", 0.1667, 0.3333, 0.1714], ["C", 0.3333, 0.6667, 0.1714], ["C", 0.3333, 0.1667, 0.1714], ["C", 0.5, 0.5, 0.1714], ["C", 0.6667, 0.8333, 0.1714], ["C", 0.5, 1.0, 0.1714], ["C", 0.6667, 0.3333, 0.1714], ["C", 0.8333, 0.6667, 0.1714], ["C", 0.8333, 0.1667, 0.1714], ["Si", 1.0, 0.5, 0.211], ["Si", 0.1667, 0.8333, 0.211], ["Si", 0.0, 0.0, 0.211], ["Si", 0.1667, 0.3333, 0.211], ["Si", 0.3333, 0.6667, 0.211], ["Si", 0.3333, 0.1667, 0.211], ["Si", 0.5, 0.5, 0.211], ["Si", 0.6667, 0.8333, 0.211], ["Si", 0.5, 1.0, 0.211], ["Si", 0.6667, 0.3333, 0.211], ["Si", 0.8333, 0.6667, 0.211], ["Si", 0.8333, 0.1667, 0.211], ["C", 0.1667, 0.6667, 0.2243], ["C", 0.3333, 0.0, 0.2243], ["C", 0.1667, 0.1667, 0.2243], ["C", 0.3333, 0.5, 0.2243], ["C", 0.5, 0.8333, 0.2243], ["C", 0.5, 0.3333, 0.2243], ["C", 0.6667, 0.6667, 0.2243], ["C", 0.8333, 0.0, 0.2243], ["C", 0.6667, 0.1667, 0.2243], ["C", 0.8333, 0.5, 0.2243], ["C", 0.0, 0.8333, 0.2243], ["C", 0.0, 0.3333, 0.2243], ["H", 0.1667, 0.6667, 0.2467], ["H", 0.3333, 0.0, 0.2467], ["H", 0.1667, 0.1667, 0.2467], ["H", 0.3333, 0.5, 0.2467], ["H", 0.5, 0.8333, 0.2467], ["H", 0.5, 0.3333, 0.2467], ["H", 0.6667, 0.6667, 0.2467], ["H", 0.8333, 0.0, 0.2467], ["H", 0.6667, 0.1667, 0.2467], ["H", 0.8333, 0.5, 0.2467], ["H", 0.0, 0.8333, 0.2467], ["H", 0.0, 0.3333, 0.2467], ["O", 0.2377, 0.3833, 0.8823], ["O", 0.4743, 0.1145, 0.6539], ["O", 0.7471, 0.2052, 0.657], ["O", 0.3205, 0.6715, 0.6069], ["Ge", 0.3329, 0.1347, 0.6445], ["O", 0.4452, 0.7458, 0.916], ["O", 0.6619, 0.8562, 0.8069], ["O", 0.108, 0.4684, 0.7049], ["Al", 0.5721, 0.9832, 0.7205], ["O", 0.6618, 0.3119, 0.6091], ["O", 0.4233, 0.309, 0.8613], ["O", 0.2117, 0.4261, 0.7583], ["O", 0.6613, 0.837, 0.966], ["O", 0.241, 0.2688, 0.709], ["Ge", 0.1855, 0.9845, 0.9042], ["Ge", 0.3586, 0.4255, 0.8545], ["Ge", 0.2227, 0.8238, 0.7286], ["Ge", 0.9369, 0.0898, 0.6318], ["Ge", 0.1022, 0.1669, 0.9445], ["Ge", 0.6133, 0.9778, 0.7908], ["Ge", 0.8096, 0.3469, 0.7809], ["O", 0.9835, 0.1869, 0.8567], ["Ge", 0.1642, 0.6638, 0.6222], ["O", 0.0492, 0.2038, 0.659], ["Ge", 0.8388, 0.7672, 0.6397], ["O", 0.9066, 0.6862, 0.6624], ["O", 0.316, 0.6573, 0.9663], ["O", 0.244, 0.6839, 0.7478], ["O", 0.3547, 0.9939, 0.9103], ["O", 0.1434, 0.5794, 0.8119], ["O", 0.1786, 0.0269, 0.665], ["O", 0.1165, 0.8257, 0.8768], ["O", 0.5179, 0.0243, 0.9651], ["Ge", 0.1234, 0.1338, 0.6844], ["O", 0.1565, 0.6546, 0.9158], ["Ge", 0.7401, 0.561, 0.6803], ["O", 0.1493, 0.9112, 0.7481], ["O", 0.2493, 0.3569, 0.8233], ["O", 0.2233, 0.1566, 0.9197], ["Ge", 0.7029, 0.4064, 0.903], ["O", 0.7145, 0.4331, 0.8666], ["O", 0.9948, 0.996, 0.7058], ["Al", 0.5348, 0.6614, 0.6318], ["O", 0.6201, 0.5713, 0.7971], ["O", 0.3438, 0.1887, 0.9668], ["Ge", 0.674, 0.1554, 0.9453], ["O", 0.8357, 0.4328, 0.8141], ["O", 0.0929, 0.1256, 0.7594], ["O", 0.3989, 0.3197, 0.7619], ["O", 0.9573, 0.4317, 0.7597], ["O", 0.0108, 0.0155, 0.608], ["O", 0.3831, 0.6231, 0.7923], ["O", 0.4189, 0.8586, 0.8666], ["Ge", 0.5555, 0.3995, 0.7818], ["Ge", 0.1661, 0.6595, 0.9523], ["O", 0.833, 0.6676, 0.9646], ["Ge", 0.5431, 0.6681, 0.8112], ["O", 0.3405, 0.2982, 0.6552], ["O", 0.6303, 0.0048, 0.9192], ["O", 0.4874, 0.6052, 0.8459], ["Al", 0.4957, 0.3393, 0.9518], ["Ge", 0.4476, 0.8975, 0.9026], ["O", 0.9947, 0.1741, 0.9166], ["O", 0.6089, 0.375, 0.6798], ["O", 0.5363, 0.9037, 0.7577], ["O", 0.5475, 0.3856, 0.9172], ["Al", 0.1898, 0.4555, 0.7979], ["O", 0.1644, 0.3219, 0.9651], ["O", 0.0136, 0.511, 0.6081], ["O", 0.6433, 0.3116, 0.9657], ["Ge", 0.0149, 0.9596, 0.7409], ["O", 0.641, 0.802, 0.6089], ["Ge", 0.0342, 0.6496, 0.8913], ["O", 0.0198, 0.2823, 0.7995], ["Ge", 0.0958, 0.917, 0.8418], ["Al", 0.6184, 0.8277, 0.9314], ["O", 0.2801, 0.0046, 0.8351], ["Ge", 0.7033, 0.2762, 0.6854], ["Ge", 0.0925, 0.2015, 0.8856], ["O", 0.8446, 0.9264, 0.6508], ["O", 0.6576, 0.8902, 0.7082], ["Ge", 0.2389, 0.2822, 0.7455], ["O", 0.1177, 0.0467, 0.8744], ["O", 0.5284, 0.0075, 0.608], ["O", 0.0753, 0.7136, 0.708], ["O", 0.5287, 0.2854, 0.8106], ["O", 0.4566, 0.938, 0.8086], ["O", 0.3197, 0.1544, 0.6083], ["O", 0.8442, 0.1527, 0.6101], ["Ge", 0.5708, 0.3053, 0.8459], ["O", 0.6873, 0.3857, 0.7632], ["O", 0.6674, 0.1697, 0.7148], ["Ge", 0.9979, 0.5755, 0.828], ["O", 0.4773, 0.4987, 0.6086], ["O", 0.5676, 0.1452, 0.8549], ["O", 0.7455, 0.2814, 0.9166], ["O", 0.8614, 0.5931, 0.9098], ["O", 0.9935, 0.7409, 0.8268], ["O", 0.8598, 0.4642, 0.689], ["Ge", 0.0506, 0.5703, 0.6864], ["Ge", 0.0555, 0.1867, 0.8237], ["O", 0.7391, 0.7806, 0.9157], ["O", 0.0094, 0.5112, 0.9658], ["O", 0.6602, 0.6436, 0.6536], ["O", 0.8409, 0.6895, 0.608], ["O", 0.007, 0.5337, 0.8641], ["O", 0.0395, 0.8622, 0.9251], ["O", 0.8218, 0.1744, 0.9652], ["O", 0.8347, 0.8514, 0.7511], ["O", 0.3722, 0.566, 0.6505], ["O", 0.5257, 0.6507, 0.743], ["Al", 0.4154, 0.7056, 0.7581], ["O", 0.7357, 0.6471, 0.7106], ["Ge", 0.4267, 0.9819, 0.8418], ["Ge", 0.3125, 0.4066, 0.6324], ["Ge", 0.6889, 0.7662, 0.7261], ["O", 0.1629, 0.6514, 0.6578], ["O", 0.0399, 0.0162, 0.8196], ["O", 0.1765, 0.8176, 0.9661], ["Ge", 0.859, 0.744, 0.9319], ["Al", 0.619, 0.1588, 0.63], ["O", 0.1672, 0.8191, 0.6087], ["Al", 0.1095, 0.4936, 0.7403], ["O", 0.1693, 0.3343, 0.6085], ["O", 0.7367, 0.1579, 0.7861], ["O", 0.5075, 0.4926, 0.9667], ["O", 0.0024, 0.0142, 0.9656], ["O", 0.3892, 0.9248, 0.7138]]}, "definitions": "The barrier for holes is the channel's valence edge less the insulator's, and that for electrons is the insulator's conduction edge less the channel's. By our own rule, the glass's valence edge passes over one filled level for every 20 anions, which in oxides usually puts it 0.2 to 0.7 eV under the highest, and with nitrogen can put it further. Its conduction edge passes over up to as many empty levels that are spread over fewer than ten atoms.", "run_times": ["r²SCAN and HSE06 on the channel's crystal (8 atoms): 8 s on 16 vCPUs (Intel Xeon).", "melt, quench and vibrations of the glass with PET-MAD, 6 runs (116 atoms): 2,200 to 2,791 s each on 4 vCPUs (AMD EPYC).", "r²SCAN relaxation of the glass in the DFT code, 6 runs (116 atoms): 243 to 450 s each on 16 vCPUs (Intel Xeon).", "levels of the glass in the DFT code, once with HSE06 and twice with dielectric-dependent PBE0, 6 runs (116 atoms): 543 to 1,738 s each on 16 vCPUs (Intel Xeon).", "melt and quench of the insulator on the channel with PET-MAD, 10 runs (296 atoms): 843 to 3,537 s each on 16 vCPUs (AMD EPYC, Intel Xeon).", "r²SCAN relaxation of the stack in the DFT code, 10 runs (392 atoms): 202 to 500 s each on 16 vCPUs (Intel Xeon)."]}